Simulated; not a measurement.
{"formula": "NaCr5Se8", "space_group": "C2/m", "property": "Bader charges", "method": {"name": "r²SCAN, with Bader's analysis of the density", "program": "our DFT code", "known_error": "In our tests on over 100 crystals, our DFT code's and VASP's mean charges of an element differed by 0.01 e in the median, and by about 0.3 e at most, in perchlorates, where our DFT code's match a calculation with all the electrons."}, "notes": ["Sites are numbered by element in the order of the structure's list, and are given only where an element's atoms differ by 0.05 e or more.", "A Bader charge is not an oxidation state: in a salt it's usually smaller, and in an alloy it also counts how the atoms share the space.", "Our own script averages the atoms' charges, and gives any maximum of the density on a bond between two like atoms of a non-metal or metalloid to those atoms.", "The remaining notes are on the crystal's structure and ground state.", "r²SCAN can choose the wrong magnetic order, or give one to a crystal that really has none."], "caution": "The crystal's structure or ground state is in some doubt; see the notes after the results.", "structure": {"cell": {"a": 19.059, "b": 3.664, "c": 8.987, "beta": 106.44}, "sites": [["Na", "2a", 0, 0, 0], ["Cr", "2d", 0, 0.5, 0.5], ["Cr", "4i", 0.1561, 0, 0.4664], ["Cr", "4i", 0.2044, 0, 0.8338], ["Se", "4i", 0.0774, 0, 0.6475], ["Se", "4i", 0.2629, 0, 0.3469], ["Se", "4i", 0.3303, 0, 0.0119], ["Se", "4i", 0.4211, 0, 0.6892]], "relaxed_in": "r²SCAN", "starting_structure": "a calculated one from the Materials Project"}, "values": {"mean_charges_e": {"Na": 0.9, "Cr": 1.25, "Se": -0.9}, "charges_of_unlike_sites_e": {"Se1": -0.87, "Se2": -0.95, "Se3": -0.83, "Se4": -0.93}, "mean_basin_volumes_Å3": {"Na": 12.7, "Cr": 10.7, "Se": 29.4}}, "ground_state": {"method": "r²SCAN", "program": "our DFT code", "energy_above_hull_meV_per_atom": 15, "magnetic_order": "ferromagnetic"}, "notes_on_the_results": {"notes": ["The remaining notes are on the crystal's structure and ground state.", "Without a U, the gap in r²SCAN of a compound with moments on an open d shell can be several times too narrow."]}, "run_times": {"this_property": ["Our DFT code, r²SCAN single point with Bader charges (14 atoms, 150 k-points, spin-polarised): 46 s on 16 vCPUs (AMD EPYC)."]}}